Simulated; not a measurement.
{"series": "C2* → 2 C* on Ru(0001)", "what_changes": "the layer that covers the face", "about": "These values are gathered from the members' own records, and the series may have further members that aren't given here. A pair of members is compared in the methods that have both. The methods disagree on it if two put it in opposite orders, each by more than any stated margin, and it's otherwise too close to tell if one is within that margin. Signs are counted likewise. A percentage is null where the mean size is within the margin. Agreement between methods doesn't show that they're right.", "quantities": [{"quantity": "the top above the reactants, in eV", "methods_and_checks": ["Plane-wave PAW DFT. rev-vdW-DF2 made the structures and vibrations, from starts that learned potentials proposed, and r²SCAN+rVV10, optB88-vdW and RPBE are single points on those structures. optB88-vdW is close kin to rev-vdW-DF2, so their agreement shows little. RPBE has no dispersion, so it binds large fragments too weakly, to the slab and to each other. A star marks what is adsorbed. Energies are electronic, with no zero-point energy unless they say so. PET-MAD ran with D3 dispersion. A covered cell keeps its whole layer, and no barrier to getting through that is counted. Against 15 barriers of small molecules on Ru, Rh, Ir and NiAl, derived from measurements (three are those of functionals that match molecular beams, one of them RPBE), the mean absolute error was 0.41 eV (46% of the mean size) in rev-vdW-DF2, 0.50 (55%) in r²SCAN+rVV10, 0.35 (39%) in optB88-vdW and 0.16 (18%) in RPBE. On average rev-vdW-DF2 put the 7 from the gas 0.56 eV (77%) too low, the 5 splittings on the surface 0.29 eV (31%) too low and the 3 recombinations 0.28 eV (22%) too high. In rev-vdW-DF2, 29 differences between them of over 0.2 eV (0.87 on average) were 58% off, and 86% had the right sign. So rev-vdW-DF2 missed our pass mark (0.2 eV and 25%, with differences under 50% off and 85% right in sign). RPBE met it. Trends between faces are barely tested. No measured case had a halogen, a precursor or a large ligand, or was on Mo or a silicide. That check is of clean faces. Among spectators only two values were checked, water's binding among O on Ru and CO's barrier to burning among O on Rh (with 0.44 of a layer, against the measured 0.5), and the mean absolute error was 0.18 eV (20% of the mean size) in rev-vdW-DF2, 0.33 (37%) in r²SCAN+rVV10, 0.18 (21%) in optB88-vdW and 0.27 (30%) in RPBE. These are too few for a pass."], "members": [{"member": "none", "rev-vdW-DF2": 1.15, "r²SCAN+rVV10": 1.17, "optB88-vdW": 1.16, "RPBE": 1.16}, {"member": "F*, 12 in the cell, or 11.8 a nm²", "note": "Its own record lists doubts. ", "rev-vdW-DF2": 1.88, "r²SCAN+rVV10": 1.94, "optB88-vdW": 1.88, "RPBE": 1.95}], "agreement": {"margin": 0.05, "all methods but RPBE": {"on_each_member's_sign": {"agree": 2, "disagree": 0}, "on_each_pair's_order": {"agree": 1, "disagree": 0}}, "all methods": {"on_each_member's_sign": {"agree": 2, "disagree": 0}, "on_each_pair's_order": {"agree": 1, "disagree": 0}}, "r²SCAN+rVV10 against rev-vdW-DF2": {"on_each_member's_sign": {"agree": 2, "disagree": 0}, "on_each_pair's_order": {"agree": 1, "disagree": 0}, "mean_difference": 0.04, "mean_absolute_difference_as_percent_of_the_mean_size": 2.6, "mean_absolute_difference_in_changes_between_members_as_percent_of_their_mean_size": 5.5}, "optB88-vdW against rev-vdW-DF2": {"on_each_member's_sign": {"agree": 2, "disagree": 0}, "on_each_pair's_order": {"agree": 1, "disagree": 0}, "mean_difference": 0.005, "mean_absolute_difference_as_percent_of_the_mean_size": 0.3, "mean_absolute_difference_in_changes_between_members_as_percent_of_their_mean_size": 1.4}, "RPBE against rev-vdW-DF2": {"on_each_member's_sign": {"agree": 2, "disagree": 0}, "on_each_pair's_order": {"agree": 1, "disagree": 0}, "mean_difference": 0.04, "mean_absolute_difference_as_percent_of_the_mean_size": 2.6, "mean_absolute_difference_in_changes_between_members_as_percent_of_their_mean_size": 8.2}}}]}